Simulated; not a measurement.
{"property": "XPS core-level shifts at a defect", "host": "β-Ga₂O₃", "formula": "Ga2O3", "space_group": "C2/m", "defect": "Zn on a site of Ga next to a vacancy of O", "symbol": "Zn_Ga–v_O(+1)", "charge": 1, "series": ["Core-level shifts of Zn in β-Ga₂O₃", "Core-level shifts of the host's atoms around a guest on a site of Ga next to a vacancy of O in β-Ga₂O₃"], "method": "Every value is calculated by DFT, and not measured, in the plane-wave PAW program VASP 6.6.1. The cell has 170 sites, on a lattice from r²SCAN in our DFT code, with one mean-value k-point, a cutoff of 410 eV, a finer grid for the density than usual and the PAW files Ga_d_GW, O and Zn. The start is the lowest state of this charge in an earlier search of many sites, shapes and spins, in r²SCAN and HSE06. Its relaxation is in the meta-GGA r²SCAN, as a closed shell. That state's bonds, charges and core levels are used to choose at most three atoms, within 5.5 Å of the defect. On that structure, r²SCAN, the screened hybrid HSE06 and the GGA PBEsol give each one's binding energy as the difference of two total energies (ΔSCF), without and with a whole core hole. Its electron leaves the cell, the valence electrons relax, and the atoms and the other core electrons are held. The hole has no spin, and there is no spin–orbit coupling. Such an energy holds a constant of the PAW file, so only its shift is given, from a reference in the same supercell. Our own code aligns each cell with the perfect one by its far atoms' core levels, and takes out the potential of a charged defect's images, as Kumagai and Oba's point charges (Phys. Rev. B 89, 195205) in the crystal's calculated static permittivity. Bader charges are from critic2, with the smooth valence density summed in the whole density's basins, so they can differ from all-electron ones. The warm-ups start from neutral atoms' density, which in a charged cell draws a harmless warning from VASP's mixer (BRMIX).", "definitions": "A positive shift is to a higher binding energy. It's that between two peaks of one sample, with one Fermi level, in the limit of few defects. A defect that moves the Fermi level also moves all the peaks together, which isn't counted. A charged defect's own potential is counted, with no screening by free carriers or by a nearby defect of the other sign. The initial-state part is from the Kohn–Sham core level in the ground state, and the screening part is the rest, which is negative where the electrons screen the hole better than at the reference. The final state is the one that an SCF with a closed shell reached, and there are no satellites, widths or intensities. Few atoms lie beside a dilute defect, so a shift doesn't show that its peak could be seen. A small v is a vacancy.", "lab_check": "This method missed its lab check, whose mark was a mean miss of 25%. On 36 shifts of a host's atom with one or two known bonds changed, r²SCAN's mean miss was 0.63 eV, or 56% of the measured shifts' mean size (59% in HSE06 and 52% in PBEsol). Of the 34 that were measured at 0.3 eV or more, it gave 33 the right sign and 1 almost no shift, but it gave the smaller shift of Si–H in silicon the wrong sign. All are lines of O, C, Si, Ge or As, so no metal's line was checked, and none was measured at a lone defect in a bulk crystal. They are of the same bond at a surface, at an interface or in a film, where its strain, screening and charge differ. Our shift was too large in 13 of the 14 where our defect was charged (mostly O–H), and too small in 15 of the 22 where it was neutral. On 6 shifts between two forms of a guest, mostly in heavily doped or implanted samples, r²SCAN's mean miss was 2.55 eV (89%), with every sign right. Most of that miss is from two shifts in SiO₂ between forms of opposite charge, which it made about 2.5 times too large.", "known_error": "In our tests in r²SCAN, a cell about twice as large moved 35 shifts at 16 charged defects by a mean 0.02 eV (1.5% of their mean size) and at most 0.08, and 12 shifts at 6 neutral ones by a mean 0.04 eV (6%) and at most 0.15, at a deep defect in silicon. A cutoff of 600 eV with harder PAW files for the light elements moved 20 shifts by a mean 0.01 eV (0.7%). Like atoms' core levels in the perfect cells differ by up to 0.04 eV, and mostly by under 0.01, so a shift of under 0.1 eV means little. Searching 61 defects again, with three times the random moves, found a lower state at 7 of their 183 stable charges (4%).", "lines": [{"line": "Zn 2p", "atom": "Zn1", "which": "the defect's own Zn", "neighbours_in_r²SCAN": "3 O at 1.84 to 1.86 Å", "Bader_charge_in_r²SCAN_e": 1.26, "against": "the line of Zn_Ga(-1) in the same crystal", "shift_eV": {"r²SCAN": 1.69, "HSE06": 1.73, "PBEsol": 1.66}, "agreement_between_methods": "The three methods agree on the sign. They span 0.07 eV, or 4% of their mean size.", "parts_in_r²SCAN_eV": {"initial_state": 2.16, "screening": -0.47}, "alignment_and_images_included_in_r²SCAN_eV": 0.55, "reference_sites_in_r²SCAN": [{"neighbours": "6 O at 2.00 to 2.21 Å", "Bader_charge_e": 1.38}]}, {"line": "O 1s", "atom": "O2", "which": "the O whose bonds the defect changes most, or one of several such, which is on or near a site of its own, 1.8 Å from the nearest part of the defect", "neighbours_in_r²SCAN": "2 Ga at 1.82 to 1.90 Å and 1 Zn at 1.84 Å", "Bader_charge_in_r²SCAN_e": -1.28, "against": "the line of O on the same kind of site in the perfect crystal", "shift_eV": {"r²SCAN": -0.1, "HSE06": -0.12, "PBEsol": -0.07}, "shift_from_the_mean_line_of_all_its_sites_eV": {"r²SCAN": 0.02, "HSE06": 0.01, "PBEsol": 0.04}, "agreement_between_methods": "The three methods don't settle the sign, as at least one is within 0.1 eV of zero. They span 0.05 eV.", "parts_in_r²SCAN_eV": {"initial_state": -0.05, "screening": -0.05}, "alignment_and_images_included_in_r²SCAN_eV": 0.21, "reference_sites_in_r²SCAN": [{"share": 0.33, "neighbours": "4 Ga at 1.87 to 2.08 Å", "Bader_charge_e": -1.31, "shift_from_the_mean_eV": 0.1}, {"is_this_atom's": true, "share": 0.33, "neighbours": "3 Ga at 1.84 to 1.94 Å", "Bader_charge_e": -1.3, "shift_from_the_mean_eV": 0.12}, {"share": 0.33, "neighbours": "3 Ga at 1.84 to 1.94 Å", "Bader_charge_e": -1.3, "shift_from_the_mean_eV": -0.22}]}, {"line": "Ga 2p", "atom": "Ga6", "which": "the Ga whose bonds the defect changes most, or one of several such, which is on or near a site of its own, 2.2 Å from the nearest part of the defect", "neighbours_in_r²SCAN": "5 O at 1.89 to 2.02 Å", "Bader_charge_in_r²SCAN_e": 1.94, "against": "the line of Ga on the same kind of site in the perfect crystal", "shift_eV": {"r²SCAN": 0.9, "HSE06": 0.94, "PBEsol": 0.88}, "shift_from_the_mean_line_of_all_its_sites_eV": {"r²SCAN": 0.85, "HSE06": 0.9, "PBEsol": 0.81}, "agreement_between_methods": "The three methods agree on the sign. They span 0.06 eV, or 7% of their mean size.", "parts_in_r²SCAN_eV": {"initial_state": 0.97, "screening": -0.07}, "alignment_and_images_included_in_r²SCAN_eV": 0.2, "reference_sites_in_r²SCAN": [{"share": 0.5, "neighbours": "4 O at 1.84 to 1.87 Å", "Bader_charge_e": 1.91, "shift_from_the_mean_eV": 0.04}, {"is_this_atom's": true, "share": 0.5, "neighbours": "6 O at 1.94 to 2.08 Å", "Bader_charge_e": 2.0, "shift_from_the_mean_eV": -0.04}]}], "structure_in_r²SCAN": {"shape": "One Zn lies 0.59 Å from a 4-fold site of Ga, with 3 O at 1.84 to 1.86 Å. A 3-fold site of O is empty, 2.42 Å from the Zn. The empty site of O is of kind 3 of 3, which has 3 Ga at 1.84 to 1.94 Å in the perfect crystal. The site of Ga that holds Zn is of kind 1 of 2, which has 4 O at 1.84 to 1.87 Å in the perfect crystal.", "largest_force_eV_per_Å": 0.03, "triplet_above_the_closed_shell_at_this_structure_and_k_point_eV": 3.37, "nearest_and_most_shifted_atoms": {"columns": "atom, x, y and z (Å from the defect's middle), Bader charge (e), and initial-state shift (eV; Ga 2p, O 1s and Zn 2p) from its own site in the perfect crystal, or for one of the defect's own atoms from its reference", "rows": ["Zn1 0.333 -0.001 1.162 +1.26 +2.16", "O2 1.204 -1.584 0.802 -1.28 -0.05", "O3 1.201 1.590 0.820 -1.28 -0.05", "O4 -1.295 0.008 2.055 -1.28 +0.03", "Ga5 0.089 1.710 -2.518 +1.94 +0.97", "Ga6 0.098 -1.705 -2.522 +1.94 +0.97", "O7 0.221 -0.001 -3.606 -1.30 +0.92", "O8 -1.806 1.467 -2.938 -1.30 +0.55", "O9 -1.808 -1.475 -2.944 -1.30 +0.57", "O10 1.883 1.512 -1.956 -1.29 +0.66", "O11 1.892 -1.510 -1.963 -1.29 +0.64", "O12 0.531 -1.500 3.604 -1.30 +0.31", "O13 0.544 1.507 3.642 -1.30 +0.32", "O14 2.862 -0.005 2.609 -1.31 +0.21", "O15 -0.328 -3.040 -1.210 -1.29 +0.42", "Ga16 1.560 -0.006 3.946 +1.90 +0.28", "O17 0.192 3.099 -3.810 -1.31 +0.57", "O18 0.200 -3.099 -3.808 -1.31 +0.58"]}, "references": {"Zn_Ga(-1)": "One Zn lies on a 6-fold site of Ga, with 6 O at 2.00 to 2.21 Å. The site of Ga that holds Zn is of kind 2 of 2, which has 6 O at 1.94 to 2.07 Å in the perfect crystal."}, "primitive_cell_Å": ["0.0000 3.0398 0.0000", "-1.3888 0.0000 5.6410", "6.1283 -1.5199 0.0022"], "supercell_matrix": [[-2, -2, -1], [-4, 1, 0], [1, -1, -2]], "nearest_image_Å": 12.6}, "run_times": ["r²SCAN relaxation in VASP, with core levels and a triplet's single point, 2 runs (169 to 170 atoms): 1,249 to 1,948 s each on 16 vCPUs (AMD EPYC).", "r²SCAN relaxation of the perfect cell in VASP, with core levels (170 atoms): 1,010 s on 16 vCPUs (AMD EPYC).", "r²SCAN single point in VASP, and its Bader charges in critic2, 3 runs (169 to 170 atoms): 614 to 824 s each on 16 vCPUs (AMD EPYC, Intel Xeon).", "r²SCAN single points without a core hole and with each, in VASP, from a semilocal warm-up, 4 runs (169 to 170 atoms): 1,488 to 2,180 s each on 16 vCPUs (AMD EPYC).", "HSE06 single point without a core hole, in VASP, from a semilocal warm-up, 3 runs (169 to 170 atoms): 2,408 to 3,803 s each on 16 vCPUs (AMD EPYC).", "HSE06 single point with a core hole, in VASP, from a semilocal warm-up, 9 runs (169 to 170 atoms): 2,048 to 3,408 s each on 16 vCPUs (AMD EPYC, Intel Xeon).", "PBEsol single points without a core hole and with each, in VASP, from a semilocal warm-up, 4 runs (169 to 170 atoms): 679 to 1,085 s each on 16 vCPUs (AMD EPYC).", "PBEsol single point without a core hole, in VASP, from a semilocal warm-up (170 atoms): 371 s on 16 vCPUs (AMD EPYC)."]}